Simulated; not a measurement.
{"material": "amorphous Sc₀.₆La₀.₄O₁.₅ on GaN", "family": "amorphous insulators on GaN and silicon carbide", "design": {"channel": "GaN", "host": "Sc", "guest": "La", "share": 0.4, "nitrogen": 0}, "what": "one cell of amorphous Sc₀.₆La₀.₄O₁.₅", "formula": "La16Sc24O60", "method": "Quenched from the melt with the learned potential PET-MAD, which also gave the vibrations, and relaxed with its cell in r²SCAN (our DFT code). The gap with vibrations is from one snapshot, so its difference from the gap at rest is noisy. A gap is at Γ. It passes over one filled level for every 20 anions, and up to as many empty ones that are spread over fewer than ten atoms. The optical permittivity is from r²SCAN in VASP.", "check_against_measurements": {"summary": "Barriers for holes were compared with 18 photoemission values from three groups, mostly of simple oxides on GaN. A change of insulator within one group's values was 0.63 eV off, against 1.03 eV for predicting no change, but among the metal oxides alone it was hardly better than predicting no change. Barriers for electrons failed the same check (1.6 eV off, no better than no change), and oxynitrides, the interface's own dipole and the other properties are unchecked.", "properties": {"barrier for holes": {"bar": "missed, with an error in a change of 0.63 eV, where 0.5 was allowed and predicting no change gives 1.03", "least_change_taken_as_resolved": "0.65 eV"}}, "failed": {"barrier for electrons": "an error in a change of 1.63 eV, against a bar of 0.50 and 1.60 for predicting no change"}}, "known_limit": "Against 12 measured cases on GaN and SiC, ten of this method's conduction edges were within about 0.8 eV, as often high as low. MgO's was about 3 eV too low, and that of an oxide of Al and Ti 1.5 eV too high. So a change in the barrier for electrons between insulators was no better than predicting none.", "caveats": ["By our own rule, a cell is partly crystallised if its cations' strongest Bragg peak is over half a perfect crystal's. Glassy ones have 0.15 to 0.4 of it, and some lie between.", "The hybrid's gaps of these glasses can miss those of real films by about 2 eV either way. Silica's is 9.9 eV against a measured 8.9 (Afanas'ev and Stesmans, 2000), and MgO's barriers on GaN are 2.3 eV for holes and 0.1 for electrons, against a measured 1.2 and 2.8 (Supardan and colleagues, 2019)."], "quench_ps": 14.4, "partly_crystallised": false, "density_g_cm3": 4.857, "optical_permittivity_zz": 4.271, "gap_ev": {"r2scan": 4.06, "hse06": 5.117, "dielectric_dependent_pbe0": 5.723, "dielectric_dependent_pbe0_with_vibrations": 5.258}, "cations": {"La": {"anions_around": 6.875, "median_bond_angstrom": 2.497}, "Sc": {"anions_around": 5.542, "median_bond_angstrom": 2.095}}, "largest_force_left_ev_angstrom": 0.035, "structure_from_learned_potential": {"lattice_angstrom": [[11.408, 0.0, 0.0], [0.0, 11.408, 0.0], [0.0, 0.0, 11.408]], "sites_fractional": [["La", 0.5081, 0.0859, 0.5852], ["O", 0.9856, 0.5505, 0.5253], ["O", 0.6072, 0.9445, 0.4838], ["Sc", 0.6697, 0.3904, 0.6248], ["La", 0.3228, 0.8312, 0.615], ["Sc", 0.5578, 0.6172, 0.5095], ["Sc", 0.5105, 0.406, 0.2465], ["Sc", 0.3236, 0.6025, 0.3207], ["O", 0.7604, 0.3027, 0.0256], ["O", 0.2214, 0.6533, 0.6719], ["O", 0.0697, 0.7259, 0.996], ["Sc", 0.691, 0.8726, 0.0455], ["O", 0.1192, 0.8092, 0.5357], ["Sc", 0.4174, 0.2154, 0.9935], ["O", 0.598, 0.5211, 0.146], ["Sc", 0.8829, 0.7118, 0.9208], ["Sc", 0.9858, 0.8847, 0.6333], ["O", 0.8422, 0.0004, 0.6269], ["La", 0.9379, 0.4326, 0.6965], ["Sc", 0.9876, 0.7316, 0.1586], ["O", 0.4719, 0.5052, 0.393], ["O", 0.6652, 0.2066, 0.6287], ["Sc", 0.2731, 0.4973, 0.0549], ["O", 0.4765, 0.8194, 0.9775], ["Sc", 0.9721, 0.9885, 0.0406], ["La", 0.1064, 0.4295, 0.3084], ["O", 0.749, 0.3798, 0.7758], ["O", 0.6275, 0.033, 0.9904], ["Sc", 0.027, 0.1433, 0.8138], ["La", 0.7002, 0.1581, 0.1666], ["La", 0.2569, 0.8638, 0.0532], ["O", 0.1177, 0.0289, 0.9516], ["Sc", 0.8322, 0.1644, 0.5655], ["O", 0.3404, 0.671, 0.1454], ["La", 0.1723, 0.8816, 0.3539], ["La", 0.1664, 0.1442, 0.5587], ["O", 0.2894, 0.3309, 0.9858], ["La", 0.5206, 0.8588, 0.3165], ["O", 0.2495, 0.8275, 0.8419], ["O", 0.6766, 0.9666, 0.2273], ["La", 0.386, 0.5669, 0.7634], ["O", 0.3375, 0.9573, 0.2296], ["O", 0.8253, 0.154, 0.3892], ["O", 0.8191, 0.3518, 0.5346], ["O", 0.6203, 0.7539, 0.1538], ["Sc", 0.134, 0.6334, 0.5158], ["Sc", 0.8001, 0.3484, 0.3614], ["O", 0.716, 0.5695, 0.5838], ["O", 0.2111, 0.5356, 0.8848], ["O", 0.5077, 0.4646, 0.6214], ["O", 0.9738, 0.7751, 0.7726], ["O", 0.5426, 0.2729, 0.8916], ["Sc", 0.1294, 0.6982, 0.8321], ["O", 0.2409, 0.499, 0.4549], ["O", 0.655, 0.7056, 0.3913], ["Sc", 0.3704, 0.4021, 0.5263], ["La", 0.7164, 0.1575, 0.8395], ["O", 0.105, 0.0028, 0.6966], ["O", 0.8059, 0.5166, 0.3316], ["O", 0.915, 0.5469, 0.8627], ["O", 0.0805, 0.8882, 0.1708], ["O", 0.4523, 0.5374, 0.9548], ["O", 0.3764, 0.7406, 0.4201], ["O", 0.8564, 0.6101, 0.088], ["O", 0.3031, 0.0066, 0.4778], ["O", 0.9066, 0.083, 0.1683], ["Sc", 0.4943, 0.6677, 0.0646], ["O", 0.2091, 0.1845, 0.7717], ["La", 0.9433, 0.4214, 0.0269], ["La", 0.699, 0.825, 0.6813], ["O", 0.8918, 0.0829, 0.9056], ["La", 0.6437, 0.44, 0.9459], ["O", 0.8537, 0.7908, 0.5411], ["La", 0.8135, 0.9237, 0.3842], ["O", 0.1522, 0.2181, 0.341], ["O", 0.3636, 0.0497, 0.9593], ["O", 0.9805, 0.2172, 0.6511], ["Sc", 0.985, 0.1501, 0.3038], ["O", 0.3845, 0.2369, 0.4768], ["O", 0.1451, 0.6636, 0.3259], ["Sc", 0.8336, 0.633, 0.4639], ["O", 0.3883, 0.9915, 0.726], ["O", 0.326, 0.4396, 0.2226], ["O", 0.1081, 0.4873, 0.1212], ["O", 0.8756, 0.7427, 0.2975], ["Sc", 0.2397, 0.0167, 0.8238], ["O", 0.4752, 0.2361, 0.1574], ["O", 0.6422, 0.3065, 0.3063], ["La", 0.3379, 0.1527, 0.2937], ["O", 0.9414, 0.3206, 0.2553], ["O", 0.0253, 0.019, 0.4242], ["Sc", 0.2063, 0.3505, 0.8321], ["O", 0.286, 0.3991, 0.6829], ["O", 0.7195, 0.7736, 0.8861], ["O", 0.6147, 0.9936, 0.7523], ["Sc", 0.736, 0.6329, 0.2224], ["O", 0.8672, 0.8458, 0.0567], ["O", 0.5005, 0.7196, 0.6482], ["Sc", 0.4959, 0.9611, 0.8811], ["O", 0.0323, 0.3211, 0.8616]]}, "structure_after_r2scan": {"lattice_angstrom": [[11.239, 0.166, 0.297], [0.166, 11.268, 0.153], [0.297, 0.153, 11.517]], "sites_fractional": [["La", 0.5235, 0.0837, 0.5758], ["O", 0.9892, 0.5558, 0.5214], ["O", 0.5977, 0.9484, 0.4567], ["Sc", 0.6781, 0.3872, 0.6207], ["La", 0.315, 0.834, 0.6142], ["Sc", 0.5473, 0.6182, 0.5031], ["Sc", 0.5164, 0.4101, 0.2339], ["Sc", 0.3263, 0.5982, 0.3176], ["O", 0.7676, 0.336, 0.0346], ["O", 0.2191, 0.6483, 0.6768], ["O", 0.0506, 0.7311, 0.9936], ["Sc", 0.6543, 0.9026, 0.0589], ["O", 0.1127, 0.8046, 0.5329], ["Sc", 0.4419, 0.207, 0.9883], ["O", 0.6081, 0.5313, 0.141], ["Sc", 0.8696, 0.7035, 0.9349], ["Sc", 0.9814, 0.8913, 0.6379], ["O", 0.8863, 0.0484, 0.7011], ["La", 0.9448, 0.4376, 0.6998], ["Sc", 0.018, 0.694, 0.1685], ["O", 0.4755, 0.4992, 0.3868], ["O", 0.6787, 0.2016, 0.6208], ["Sc", 0.2755, 0.4825, 0.0498], ["O", 0.4951, 0.8366, 0.9851], ["Sc", 0.9579, 0.9722, 0.042], ["La", 0.0844, 0.4365, 0.3274], ["O", 0.7598, 0.3681, 0.7643], ["O", 0.5935, 0.0638, 0.9772], ["Sc", 0.0103, 0.1358, 0.8135], ["La", 0.7163, 0.1757, 0.1514], ["La", 0.2648, 0.8718, 0.0553], ["O", 0.0978, 0.0135, 0.9367], ["Sc", 0.8615, 0.1694, 0.5645], ["O", 0.3678, 0.7077, 0.1737], ["La", 0.1538, 0.8868, 0.3536], ["La", 0.18, 0.1439, 0.5604], ["O", 0.2885, 0.3173, 0.9886], ["La", 0.4943, 0.8574, 0.3127], ["O", 0.262, 0.8161, 0.847], ["O", 0.6477, 0.9863, 0.2126], ["La", 0.3847, 0.5562, 0.7683], ["O", 0.3237, 0.9719, 0.2209], ["O", 0.8227, 0.1581, 0.3934], ["O", 0.831, 0.3542, 0.5269], ["O", 0.6218, 0.7616, 0.1629], ["Sc", 0.1422, 0.6309, 0.5209], ["Sc", 0.7984, 0.348, 0.3579], ["O", 0.7183, 0.5785, 0.5873], ["O", 0.1956, 0.5246, 0.8909], ["O", 0.5108, 0.4618, 0.6123], ["O", 0.9628, 0.7658, 0.772], ["O", 0.5456, 0.2931, 0.8779], ["Sc", 0.1266, 0.7007, 0.8371], ["O", 0.2373, 0.4857, 0.4528], ["O", 0.6594, 0.7034, 0.3894], ["Sc", 0.3739, 0.3974, 0.5256], ["La", 0.7181, 0.15, 0.8274], ["O", 0.1311, 0.9775, 0.6836], ["O", 0.831, 0.5195, 0.3338], ["O", 0.8948, 0.5326, 0.8763], ["O", 0.0824, 0.87, 0.1665], ["O", 0.4324, 0.5488, 0.9676], ["O", 0.3824, 0.7197, 0.4366], ["O", 0.8685, 0.6159, 0.098], ["O", 0.3096, 0.9921, 0.4597], ["O", 0.9053, 0.0506, 0.194], ["Sc", 0.5088, 0.673, 0.0642], ["O", 0.1971, 0.1746, 0.7678], ["La", 0.9575, 0.4161, 0.0314], ["La", 0.6931, 0.7723, 0.7022], ["O", 0.8808, 0.1133, 0.9452], ["La", 0.6644, 0.4645, 0.9275], ["O", 0.8411, 0.8137, 0.5457], ["La", 0.7933, 0.9256, 0.3655], ["O", 0.1494, 0.2201, 0.3419], ["O", 0.3527, 0.0519, 0.9481], ["O", 0.0047, 0.2394, 0.6367], ["Sc", 0.984, 0.1462, 0.3071], ["O", 0.3853, 0.2299, 0.4783], ["O", 0.1468, 0.665, 0.3294], ["Sc", 0.8375, 0.6446, 0.461], ["O", 0.3921, 0.9953, 0.715], ["O", 0.3319, 0.4467, 0.2154], ["O", 0.1038, 0.5178, 0.1418], ["O", 0.8836, 0.7485, 0.2955], ["Sc", 0.2359, 0.0103, 0.8203], ["O", 0.4872, 0.2445, 0.15], ["O", 0.6461, 0.31, 0.2995], ["La", 0.3436, 0.1601, 0.2895], ["O", 0.9388, 0.3109, 0.2425], ["O", 0.0117, 0.03, 0.4524], ["Sc", 0.2069, 0.3344, 0.8352], ["O", 0.2884, 0.3925, 0.6858], ["O", 0.6908, 0.682, 0.8896], ["O", 0.6283, 0.9703, 0.748], ["Sc", 0.7396, 0.6358, 0.2256], ["O", 0.8219, 0.8686, 0.009], ["O", 0.4974, 0.7122, 0.6545], ["Sc", 0.4903, 0.963, 0.8644], ["O", 0.0298, 0.3153, 0.8607]]}, "run_times": ["r²SCAN and HSE06 on the channel's crystal in our DFT code (4 atoms): 11 s on 16 vCPUs (Intel Xeon).", "melt, quench and vibrations of the glass with PET-MAD, 6 runs (100 atoms): 1,692 to 2,012 s each on 4 vCPUs (AMD EPYC).", "r²SCAN relaxation of the glass in our DFT code, 6 runs (100 atoms): 200 to 399 s each on 16 vCPUs (AMD EPYC, Intel Xeon).", "levels of the glass in our DFT code, once with HSE06 and twice with dielectric-dependent PBE0, 6 runs (100 atoms): 235 to 506 s each on 16 vCPUs (AMD EPYC, Intel Xeon).", "melt and quench of the insulator on the channel with PET-MAD, 10 runs (282 atoms): 1,252 to 2,584 s each on 16 vCPUs (AMD EPYC).", "r²SCAN relaxation of the stack in our DFT code, 10 runs (372 atoms): 445 to 986 s each on 16 vCPUs (Intel Xeon)."]}